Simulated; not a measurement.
{"formula": "Li3BN2", "space_group": "I4_1/amd", "property": "orbital make-up of the electronic states", "method": {"name": "r²SCAN, with Löwdin's projections of the states", "program": "our DFT code", "known_error": "In our tests on 61 crystals, our DFT code and VASP agreed within 0.05 eV on a centre and 1 point on a share nine times in ten, but another choice of orbitals often changes a share by 10 to 60% of itself, and typically moves a centre by 0.1 eV, or by 0.3 for an early metal's d and 0.7 for a metal's p."}, "notes": ["Our DFT code projects the states on free atoms' orbitals, made orthogonal by Löwdin's method, and our own script averages over energy, so counts and shares are approximate.", "A shell's centre is the mean energy of the middle 80% of its filled states, over all its element's atoms, and its marks are the means around their 10% and 90% points. Its count includes its share of the bonds, so a formally empty shell has one too.", "What a shell has below the lowest energy that is counted, as in the 2s bands of N, O and F, is left out, so its count can be short.", "Energies are from the valence-band top, and states are counted down to −12 eV. A shell may have gaps between its marks, so its centre is a mean and needn't be a level. Weight in a distant band can pull a mark far out, and the centre too.", "The shares of the highest filled and the lowest empty state are means over any states that are degenerate with them. Those within 0.3 eV can differ, since a flatter band nearby can outweigh that state.", "The remaining notes are on the crystal's structure and ground state.", "The gap in r²SCAN is typically 20 to 30% too narrow, by our tests."], "caution": "Some of these results are doubtful; see the notes after them.", "values": {"filled_shells": {"B 2p": {"electrons_per_atom": 1.5, "centre_eV": -3.29, "lower_mark_eV": -4.4, "upper_mark_eV": -2.1}, "N 2p": {"electrons_per_atom": 4.5, "centre_eV": -2.3, "lower_mark_eV": -4.4, "upper_mark_eV": -0.4}}, "shares_within_0.3_eV_of_the_valence_band_top_percent": {"N 2p": 96, "the rest": 3}, "shares_within_0.3_eV_of_the_conduction_band_bottom_percent": {"B 2p": 37, "N 2p": 18, "the rest": 46}, "shares_of_the_highest_filled_state_percent": {"N 2p": 97, "the rest": 3}, "shares_of_the_lowest_empty_state_percent": {"B 2p": 38, "N 2p": 17, "the rest": 44}}, "structure": {"origin_choice": 2, "cell": {"a": 6.57, "c": 10.261}, "sites": [["Li", "8e", 0, 0.25, 0.0001], ["Li", "16g", 0.2752, 0.5252, 0.875], ["B", "8e", 0, 0.25, 0.2278], ["N", "16h", 0, 0.0464, 0.2233]], "relaxed_in": "r²SCAN", "starting_structure": "a calculated one from the Materials Project"}, "ground_state": {"method": "r²SCAN", "program": "our DFT code", "energy_above_hull_meV_per_atom": 0, "magnetic_order": "none"}, "notes_on_the_results": {"notes": ["The rest of the states lies in shells that aren't named, such as most elements' outer s, or in no orbital, as between the atoms. At the conduction-band bottom it is so large that the named shells are a poor description. Most metals' empty p shells aren't projected on, so their neighbours' counts and shares take in part of that weight."]}, "run_times": {"this_property": ["Our DFT code, r²SCAN single point with density of states (24 atoms, 5×5×5 k-mesh, 11×11×11 k-mesh for the density of states): 13 s on 16 vCPUs (AMD EPYC)."]}}